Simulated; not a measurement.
{"formula": "Ag2HgGeTe4", "space_group": "I-42m", "property": "Bader charges", "method": {"name": "r²SCAN+rVV10, with Bader's analysis of the density", "program": "our DFT code", "known_error": "In our tests on over 100 crystals, our DFT code's and VASP's mean charges of an element differed by 0.01 e in the median, and by about 0.3 e at most, in perchlorates, where our DFT code's match a calculation with all the electrons."}, "notes": ["A Bader charge is not an oxidation state: in a salt it's usually smaller, and in an alloy it also counts how the atoms share the space.", "Our own script averages the atoms' charges, and gives any maximum of the density on a bond between two like atoms of a non-metal or metalloid to those atoms.", "Electrons between the atoms, as in an electride, count as an atom's unless the density has a maximum there.", "The values leave out spin–orbit coupling.", "The remaining notes are on the crystal's structure and ground state.", "r²SCAN+rVV10 puts Cu's and Ag's filled d levels too high, so such a compound's gap is typically 0.6 to 1.1 eV too narrow, and can close."], "values": {"mean_charges_e": {"Ag": 0.12, "Hg": 0.19, "Ge": 0.47, "Te": -0.22}, "mean_basin_volumes_Å3": {"Ag": 25.0, "Hg": 30.0, "Ge": 21.1, "Te": 38.0}}, "structure": {"cell": {"a": 6.333, "c": 12.622}, "sites": [["Ag", "4d", 0, 0.5, 0.25], ["Hg", "2a", 0, 0, 0], ["Ge", "2b", 0, 0, 0.5], ["Te", "8i", 0.2333, 0.2333, 0.3751]], "relaxed_in": "r²SCAN+rVV10", "starting_structure": "a calculated one from the Alexandria database"}, "ground_state": {"method": "r²SCAN+rVV10", "program": "our DFT code", "energy_above_hull_meV_per_atom": 12, "magnetic_order": "none"}, "run_times": {"this_property": ["Our DFT code, r²SCAN+rVV10 single point with Bader charges (8 atoms, 392 k-points): 37 s on 4 vCPUs (AMD EPYC)."]}}